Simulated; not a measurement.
{"formula": "TmAl3", "space_group": "Pm-3m", "property": "Bader charges", "method": {"name": "r²SCAN, with Bader's analysis of the density", "program": "our DFT code", "known_error": "In our tests on ten compounds of lanthanides with 4f in the core, our DFT code's charge on the lanthanide was 0.03 to 0.08 e higher than VASP's, and no other element's differed by more."}, "notes": ["A Bader charge is not an oxidation state: in a salt it's usually smaller, and in an alloy it also counts how the atoms share the space.", "Our own script averages the atoms' charges, and gives any maximum of the density on a bond between two like atoms of a non-metal or metalloid to those atoms.", "Electrons between the atoms, as in an electride, count as an atom's unless the density has a maximum there.", "The remaining notes are on the crystal's structure and ground state.", "Tm is calculated as trivalent, with its 4f electrons held in the core, so their moment and levels are left out. Its PAW file is pslibrary's, regenerated with an added f projector that was set by agreement with VASP."], "values": {"mean_charges_e": {"Tm": 1.13, "Al": -0.38}, "mean_basin_volumes_Å3": {"Tm": 15.9, "Al": 19.3}}, "structure": {"cell": {"a": 4.195}, "sites": [["Tm", "1a", 0, 0, 0], ["Al", "3c", 0, 0.5, 0.5]], "relaxed_in": "r²SCAN", "starting_structure": "a calculated one from the Materials Project"}, "ground_state": {"method": "r²SCAN", "program": "our DFT code", "energy_above_hull_meV_per_atom": 0, "magnetic_order_without_4f_moments": "none"}, "run_times": {"this_property": ["Our DFT code, r²SCAN single point with Bader charges (4 atoms, 2,916 k-points): 7 s on 4 vCPUs (AMD EPYC)."]}}